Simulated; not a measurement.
{"formula": "Sr2CaIn2As4", "space_group": "C2/m", "property": "Seebeck coefficient against doping and temperature", "of": {"carriers": "holes"}, "method": {"name": "Boltzmann equation at a constant relaxation time, on HSE06's bands with spin–orbit coupling, as our own script fitted them to its levels and r²SCAN's", "program": "The DFT code and BoltzTraP2 26.3.1", "known_error": "In our tests on 16 doped crystals with gaps under 1 eV in r²SCAN, it missed 66 measured coefficients by 20 μV/K in the median, and nine in ten by under 70."}, "notes": ["BoltzTraP2 interpolated the bands from 461 k-points that symmetry leaves distinct, and misses further points near the edges by about 1 meV.", "Each mass is that of one parabolic band with as many holes and the same conductivity or Seebeck coefficient. Those are of the holes alone, and count the undoped crystal's own among them.", "The values without an axis are for grains of all orientations side by side. In so low a symmetry the axes are the conductivity's principal ones, which are found anew at each doping and temperature.", "While one sign of carrier conducts, the coefficient depends on how the relaxation time changes with energy, and not on its length. The second set of values has scattering in proportion to the density of states, which in doped crystals missed measurements by more, nearly always falling short, and sometimes had the wrong sign.", "Doping only moves the Fermi level in the static crystal's bands, which is crude at 10²¹ per cm³. Phonon drag and polarons are left out, and whether the crystal can be so doped or so heated isn't calculated."], "caution": "Some of these results are doubtful; see the notes after them.", "values": {"net_doping_per_cm3": [1e+18, 1e+19, 1e+20, 1e+21], "seebeck_coefficient_microvolt_per_K": {"300 K": [494, 298, 117, 39], "600 K": [573, 381, 192, 70], "900 K": [126, 421, 246, 96]}, "seebeck_coefficient_with_scattering_by_density_of_states_microvolt_per_K": {"300 K": [457, 264, 92, -5], "600 K": [522, 336, 145, 6], "900 K": [-82, 346, 183, 28]}, "seebeck_coefficient_by_axis_microvolt_per_K": {"best conducting": {"300 K": [497, 301, 119, 37], "600 K": [579, 383, 194, 66], "900 K": [423, 434, 246, 91]}, "second": {"300 K": [490, 293, 108, 67], "600 K": [556, 361, 167, 111], "900 K": [-380, 394, 206, 139]}, "third": {"300 K": [484, 290, 121, 5], "600 K": [567, 409, 231, 19], "900 K": [340, 394, 305, 44]}}, "conductivity_over_relaxation_time_1e18_per_ohm_m_s": {"300 K": [0.05, 0.49, 4.8, 40], "600 K": [0.047, 0.47, 4.6, 37], "900 K": [0.11, 0.45, 4.3, 34]}, "conductivity_over_relaxation_time_by_axis_1e18_per_ohm_m_s": {"best conducting": {"300 K": [0.1, 1.0, 9.9, 82], "600 K": [0.098, 0.97, 9.6, 77], "900 K": [0.16, 0.92, 8.9, 70]}, "second": {"300 K": [0.035, 0.35, 3.3, 23], "600 K": [0.031, 0.3, 2.8, 22], "900 K": [0.11, 0.25, 2.3, 21]}, "third": {"300 K": [0.014, 0.14, 1.3, 14], "600 K": [0.014, 0.14, 1.4, 12], "900 K": [0.046, 0.17, 1.6, 11]}}, "undoped_seebeck_coefficient_microvolt_per_K": {"600 K": -225, "900 K": -159}, "undoped_seebeck_coefficient_with_scattering_by_density_of_states_microvolt_per_K": {"600 K": -448, "900 K": -285}, "undoped_seebeck_coefficient_by_axis_microvolt_per_K": {"best conducting": {"600 K": -679, "900 K": -501}, "second": {"600 K": 203, "900 K": 218}, "third": {"600 K": 308, "900 K": 186}}, "undoped_conductivity_over_relaxation_time_1e18_per_ohm_m_s": {"600 K": 0.0057, "900 K": 0.11}, "undoped_conductivity_over_relaxation_time_by_axis_1e18_per_ohm_m_s": {"best conducting": {"600 K": 0.0085, "900 K": 0.17}, "second": {"600 K": 0.0065, "900 K": 0.12}, "third": {"600 K": 0.0021, "900 K": 0.036}}, "undoped_carriers_of_each_sign_per_cm3": {"600 K": 4.1e+16, "900 K": 8.7e+17}, "fermi_level_below_the_valence_band_top_eV": {"300 K": [-0.09, -0.02, 0.07, 0.32], "600 K": [-0.22, -0.1, 0.04, 0.3], "900 K": [-0.35, -0.2, -0.01, 0.28]}, "conductivity_mass_in_electron_masses": {"300 K": [0.57, 0.57, 0.58, 0.71], "600 K": [0.6, 0.6, 0.61, 0.76], "900 K": [0.64, 0.64, 0.66, 0.82]}, "seebeck_mass_in_electron_masses": {"300 K": [1.0, 1.0, 0.94, 1.3], "600 K": [0.97, 0.97, 0.97, 1.2], "900 K": [1.0, 1.0, 1.0, 1.1]}, "highest_power_factor_over_relaxation_time_1e10_W_per_m_K2_s": {"300 K": 6.8, "600 K": 19, "900 K": 35}, "doping_at_that_power_factor_per_cm3": {"300 K": 6e+19, "600 K": 6e+20, "900 K": 5e+20}, "seebeck_coefficient_at_that_power_factor_microvolt_per_K": {"300 K": 149, "600 K": 89, "900 K": 134}, "with_a_coefficient_of_at_least_100_microvolt_per_K": {"highest_power_factor_over_relaxation_time_1e10_W_per_m_K2_s": {"600 K": 19}, "doping_at_that_power_factor_per_cm3": {"600 K": 4e+20}, "seebeck_coefficient_at_that_power_factor_microvolt_per_K": {"600 K": 101}}, "gap_of_these_bands_eV": 0.73}, "structure": {"cell": {"a": 16.069, "b": 4.22, "c": 7.514, "beta": 108.08}, "sites": [["Sr", "4i", 0.1218, 0, 0.5473], ["Ca", "2a", 0, 0, 0], ["In", "4i", 0.3331, 0, 0.0019], ["As", "4i", 0.2174, 0, 0.2253], ["As", "4i", 0.4797, 0, 0.2697]], "relaxed_in": "r²SCAN+rVV10", "starting_structure": "a calculated one from the Alexandria database"}, "ground_state": {"method": "r²SCAN+rVV10", "program": "dft", "energy_above_hull_meV_per_atom": 60, "magnetic_order": "none"}, "notes_on_the_results": {"notes": ["The bands are r²SCAN's, corrected by a fit to HSE06's own levels at 38 k-points. Near the edges the fit misses a point that is left out of it by about 5 meV, on average.", "The bands have a gap of 0.73 eV, against a gap of 0.47 eV in r²SCAN with spin–orbit coupling. HSE06 was made self-consistent on a thin k-mesh, which can widen a narrow gap by about 0.05 eV.", "Within 0.3 eV of their top, the valence bands have maxima at a point near k = (0.99, 0.09, 0) (2 valleys) and at the zone-boundary point k = (1, 0, −0.5) (one valley, 0.21 eV lower). Here k is in the reciprocal axes of the conventional cell. Valleys with a barrier of under 15 meV between them count as one.", "The undoped crystal's own electrons and holes change the coefficient by 10 μV/K or more up to 10¹⁹ per cm³ at 900 K, and the second set's often at heavier doping and lower temperature too. Those values hang on the gap, and on giving electrons and holes the same relaxation time.", "The undoped values hang on the gap, and the coefficient above all on the assumption that electrons and holes have the same relaxation time. At 600 K they hold only for a perfect crystal, since a real one's defects can outnumber so few carriers. At 300 K the gap is too wide for the sums to give them.", "The highest power factor is sought among the dopings of 10¹⁷ to 10²¹ per cm³ that give the coefficient the carriers' own sign, and leave the Fermi level within 0.5 eV of the gap. At 600 K its coefficient is under 100 μV/K in size, so the carriers' own conduction of heat would leave a poor thermoelectric.", "The remaining notes are on the crystal's structure and ground state.", "In r²SCAN+rVV10, a gap as narrow as this crystal's is often half the real one, or less."]}, "run_times": {"this_property": ["r²SCAN single point, 2 runs (9 atoms): 10 s (36 k-points) and 23 s (160 k-points) on 4 vCPUs (AMD EPYC).", "r²SCAN single point with band energies (9 atoms, 96 k-points, bands at 178 k-points): 14 s on 16 vCPUs (AMD EPYC).", "r²SCAN single point with band energies, 2 runs (9 atoms, 96 k-points): 20 s (bands at 15 k-points) and 24 s (bands at 42 k-points) on 4 vCPUs (AMD EPYC).", "r²SCAN+SOC single point with band energies, 10 runs (9 atoms, 80 k-points): from 14 s (bands at 5 k-points) to 70 s (bands at 87 k-points) on 16 vCPUs (Intel Xeon), summing to 6.1 min.", "Gaussian-process model of a hybrid's correction to the bands, 3 runs: 1 to 2 s each on 4 vCPUs (AMD EPYC), summing to 4 s.", "HSE06+SOC single point with band energies, 2 runs (9 atoms, 16 k-points, light settings): 1.7 min (bands at 13 k-points) and 2.5 min (bands at 18 k-points) on 16 vCPUs (Intel Xeon).", "BoltzTraP2, band interpolation and Boltzmann transport (9 atoms, 7 bands, 461 irreducible k-points): 23 s on 4 vCPUs (AMD EPYC).", "BoltzTraP2, band interpolation and search for valleys (9 atoms, 7 bands, 461 irreducible k-points): 19 s on 4 vCPUs (AMD EPYC).", "Together these used 2.9 vCPU-hours."]}}